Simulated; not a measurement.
{"formula": "ScHf3Cu2", "space_group": "P4mm", "property": "relaxed structure and formation energy", "method": {"name": "r²SCAN", "program": "dft", "known_error": "On alloys and other crystals with few anions or none in our tests, it missed measured formation enthalpies by 0.05 eV per atom and volumes by 1.5% on average. Its competing phases and elements may have used any of our builds. Put on one zero, their energies agreed within 0.13 meV per atom in nine of ten, but about one magnetic run in fifty ended in another state."}, "notes": ["A learned potential took the relaxation's first steps, and DFT finished it. No distortion of lower symmetry was looked for, except any that an order of spins or orbitals brings, so the crystal may be unstable against one.", "The values with spin–orbit coupling rest on a further run, with no atom moved and the spins started along c. All the others leave it out.", "The hull is built from a list of measured and predicted phases of these elements, in the same method. Most of those were relaxed by a learned potential and then loosely by DFT, which in a few left the potential's cell as it was.", "In our tests the cohesive energies of 22 transition metals missed by 0.4 eV per atom on average, and a compound carries its elements' errors in proportion.", "The states at the Fermi level are averaged over about 0.1 eV.", "A label such as Hf1 counts that element's sites, in the structure's order.", "The formation energy is relative to hcp Sc (ferromagnetic in r²SCAN, unlike the real metal; the moments lower that metal by about 40 meV per Sc atom), hcp Hf and fcc Cu.", "Our list of phases has no other structure of this formula, so none was compared."], "caution": "Some of these results are doubtful; see the notes after them.", "structure": {"cell": {"a": 3.155, "c": 11.265}, "sites": [["Sc", "1a", 0, 0, 0], ["Hf", "1a", 0, 0, 0.3104], ["Hf", "1b", 0.5, 0.5, 0.495], ["Hf", "1b", 0.5, 0.5, 0.8021], ["Cu", "1a", 0, 0, 0.6493], ["Cu", "1b", 0.5, 0.5, 0.1593]], "relaxed_in": "r²SCAN", "before_relaxation": {"source": "a calculated one from the Open Quantum Materials Database", "space_group": "P4mm", "cell": {"a": 3.16, "c": 11.263}, "sites": [["Sc", "1a", 0, 0, 0], ["Hf", "1a", 0, 0, 0.3124], ["Hf", "1b", 0.5, 0.5, 0.4972], ["Hf", "1b", 0.5, 0.5, 0.807], ["Cu", "1a", 0, 0, 0.654], ["Cu", "1b", 0.5, 0.5, 0.1579]]}}, "values": {"formation_energy_eV_per_atom": -0.113, "energy_above_hull_meV_per_atom": 54, "cohesive_energy_eV_per_atom": 5.26, "band_gap_eV": 0.0, "states_at_fermi_level_per_eV_per_atom": 0.8, "unenhanced_sommerfeld_coefficient_mJ_per_K2_per_mol_of_atoms": 1.9, "density_g_per_cm3": 10.48, "volume_Å3_per_atom": 18.68, "magnetic_order": "ferromagnetic", "kind_of_order_is_decided_in_this_method": false, "net_moment_μB_per_formula_unit": 0.27, "formation_energy_with_spin_orbit_eV_per_atom": -0.117, "band_gap_with_spin_orbit_eV": 0.0, "dimensions_of_bonding": 3, "is_polar": true, "nearest_neighbours_Å": {"Hf–Cu": 2.81, "Sc–Cu": 2.86}, "neighbours": {"Sc": "4 Cu at 2.86 Å, 5 Hf (4 at 3.15 and 1 at 3.50 Å) and 4 Sc at 3.15 Å", "Hf1": "4 Cu at 2.81 Å, 8 Hf (4 at 3.05 and 4 at 3.15 Å) and 1 Sc at 3.50 Å", "Hf2": "4 Cu at 2.83 Å and 9 Hf (4 at 3.05, 4 at 3.15 and 1 at 3.46 Å)", "Hf3": "4 Cu at 2.82 Å, 4 Sc at 3.15 Å and 5 Hf (4 at 3.15 and 1 at 3.46 Å)", "Cu1": "8 Hf (4 at 2.82 and 4 at 2.83 Å) and 4 Cu at 3.15 Å [distorted cuboctahedron]", "Cu2": "4 Hf at 2.81 Å, 4 Sc at 2.86 Å and 4 Cu at 3.15 Å [distorted cuboctahedron]"}, "lowest_mixture_of_other_formulas": [{"formula": "Hf2Cu", "space_group": "I4/mmm", "share_of_atoms": 0.5, "formation_energy_eV_per_atom": -0.153, "structure_is_from": "the Materials Project"}, {"formula": "ScCu", "space_group": "Pm-3m", "share_of_atoms": 0.333, "formation_energy_eV_per_atom": -0.27, "structure_is_from": "the Materials Project"}, {"formula": "Hf", "share_of_atoms": 0.167}], "energy_above_that_mixture_meV_per_atom": 54}, "notes_on_the_results": {"notes": ["The magnetic order is undecided, since the lowest states are too close to rank with confidence. DFT often gives a metal weak moments that the real one lacks, so this one's may not be real.", "Its states at the Fermi level have no value with spin–orbit coupling, since the ground state and the further runs with it and without it don't all have the same net moment, which may or may not be the coupling's doing."]}, "run_times": {"relaxation_and_ground_state": ["The learned potential PET-MAD, first guess at the structure, which DFT may not use (6 atoms): 10 s on 4 vCPUs (Intel Xeon).", "r²SCAN single point, 11 runs: from 11 s (6 atoms, 288 k-points, light settings) to 65 s (12 atoms, 144 k-points, spin-polarised, light settings) on 4 vCPUs (AMD EPYC), summing to 6.5 min.", "r²SCAN relaxation (6 atoms, 324 k-points, 5 steps): 24 s on 4 vCPUs (AMD EPYC).", "r²SCAN single point with band energies (6 atoms, 726 k-points, bands at 196 k-points, spin-polarised): 26 s on 16 vCPUs (AMD EPYC).", "r²SCAN single point with density of states, 2 runs (6 atoms, 243 k-points, 1,944-point k-mesh for the density of states, spin-polarised): 14 to 20 s each on 16 vCPUs (AMD EPYC).", "r²SCAN+SOC single point with density of states (6 atoms, 243 k-points, 1,944-point k-mesh for the density of states): 28 s on 16 vCPUs (AMD EPYC).", "Together these used 52 vCPU-minutes."]}}